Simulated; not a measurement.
{"formula": "SrHfAs2", "space_group": "R3m", "property": "band gap", "method": {"name": "HSE06, without phonons or spin–orbit coupling, but for the values that name the coupling", "program": "dft", "known_error": "In our tests HSE06 closed several narrow gaps, of up to 0.3 eV, and an optical one of 0.75 eV. A zero can also be false where the real crystal has a lower symmetry."}, "structure": {"cell": {"a": 3.972, "c": 21.625}, "sites": [["Sr", "3a", 0, 0, 0], ["Hf", "3a", 0, 0, 0.1707], ["As", "3a", 0, 0, 0.5723], ["As", "3a", 0, 0, 0.7665]], "relaxed_in": "r²SCAN+rVV10", "starting_structure": "a calculated one from the Alexandria database"}, "values": {"band_gap_eV": 0.0, "band_gap_with_spin_orbit_eV": 0.0}, "ground_state": {"method": "r²SCAN+rVV10", "program": "dft", "energy_above_hull_meV_per_atom": 75, "band_gap_eV": 0.0, "band_gap_with_spin_orbit_eV": 0.0, "magnetic_order": "none"}, "notes_on_the_results": {"notes": ["The valence and conduction bands overlap, by at least 0.31 eV.", "When HSE06 is made self-consistent with spin–orbit coupling, any gap is still under 0.05 eV.", "The remaining notes are on the crystal's structure and ground state.", "The crystal lies 75 meV per atom above another structure of this formula, one from Alexandria in space group R-3m."]}, "run_times": {"this_property": ["HSE06 single point with band energies (4 atoms, 196 k-points, bands at 3 k-points): 37 s on 16 vCPUs (Intel Xeon).", "HSE06+SOC single point with band energies (4 atoms, 196 k-points, bands at 1 k-point): 91 s on 16 vCPUs (AMD EPYC).", "Together these used 34 vCPU-minutes."]}}